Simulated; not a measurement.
{"formula": "BaCa2VF8", "space_group": "P2/m", "property": "refractive index and optical absorption", "method": {"name": "r²SCAN+U by independent particles, moved to HSE06's gap, without excitons, local fields, phonons or spin–orbit coupling", "program": "dft", "known_error": "We have no test on magnets, and in our tests on 54 other crystals with direct gaps over 1.2 eV, it missed the refractive index measured below the gap by 3% on average."}, "notes": ["In a magnet one shift for all transitions is crude, and those within an ion's own shell, which colour many such crystals, are missing.", "The onsets share the error of HSE06's gap. In our tests on 44 magnetic insulators of 3d metals, HSE06 missed the measured gap, mostly an edge of absorption, by 0.7 eV on average, and was usually too wide.", "The remaining notes are on the crystal's structure and ground state.", "In our tests on five chlorides and bromides, the gap in r²SCAN with a U was up to 1.5 eV too narrow. We have tested no fluoride, whose gap may be several eV too narrow.", "r²SCAN+U can choose the wrong magnetic order, or give one to a crystal that really has none."], "caution": "The crystal's structure or ground state is in some doubt; see the notes after the results.", "values": {"refractive_index_at_long_wavelengths": 1.52, "electronic_permittivity": 2.3, "refractive_index_at_589_nm": 1.53, "refractive_index_at_589_nm_by_polarisation": {"at 39° from a": 1.52, "at 43° from c": 1.52, "along b": 1.53}, "birefringence_at_long_wavelengths": 0.014, "birefringence_at_589_nm": 0.014, "abbe_number": 78, "onset_of_direct_absorption_at_1_per_μm_eV": 4.87, "onset_above_band_gap_eV": 1.25, "onset_of_direct_absorption_at_10_per_μm_eV": 9.22, "direct_absorption_at_589_nm_per_μm": 0, "efficiency_of_an_ideal_solar_cell_0.5_μm_thick_by_direct_absorption_percent": 0.0}, "structure": {"cell": {"a": 4.169, "b": 7.606, "c": 5.529, "beta": 94.06}, "sites": [["Ba", "1a", 0, 0, 0], ["Ca", "2l", 0.5, 0.269, 0.5], ["V", "1b", 0, 0.5, 0], ["F", "2m", 0.5118, 0, 0.2765], ["F", "2n", 0.4245, 0.5, 0.2393], ["F", "4o", 0.0496, 0.2866, 0.745]], "relaxed_in": "r²SCAN+U (U = 1 eV on V)", "starting_structure": "a calculated one from the Alexandria database"}, "ground_state": {"method": "r²SCAN+U", "program": "dft", "energy_above_hull_meV_per_atom": 100, "magnetic_order": "ferromagnetic", "kind_of_order_is_decided_in_this_method": false}, "notes_on_the_results": {"notes": ["Every transition is moved up by 1.00 eV, which makes the least direct gap 3.65 eV, as in HSE06. The band gap in HSE06 is 3.62 eV, and without phonons nothing is absorbed between the two.", "The transition across r²SCAN+U's least direct gap, at Γ, is forbidden or nearly so: its Kane energy 2|p|²/m is under 0.01 eV. No transition at that point up to 3.0 eV higher has a mean Kane energy of 1 eV.", "Direct absorption that is under 1 per μm, but can still matter in a thick piece, begins at the least direct gap of 3.65 eV.", "Some polarisation reaches 1 per μm at 4.63 eV, and at 6.98 eV all of them do, a spread of 2.35 eV. The first polarisation lies at 14° from a and the last nearly perpendicular to the ab plane, 82° apart. In between, the strongest absorption falls back to 1.1 per μm, at 6.28 eV.", "The remaining notes are on the crystal's structure and ground state.", "The magnetic order is undecided, since the lowest states are too close to rank with confidence.", "The gap depends on the order: in r²SCAN+U and on the same k-points, another state, with opposed spins and no net moment, has a gap that is 0.06 eV wider."]}, "run_times": {"this_property": ["HSE06 single point with band energies (12 atoms, 40 k-points, bands at 4 k-points, spin-polarised): 24 s on 16 vCPUs (AMD EPYC).", "r²SCAN+U single point with independent-particle optics (12 atoms, 216 k-points, 108-point k-mesh for the optics, 109 bands, k·p interpolation between the k-points, spin-polarised): 45 s on 16 vCPUs (AMD EPYC).", "r²SCAN+U single point with independent-particle optics (12 atoms, 216 k-points, 1 k-point for the optics, 40 empty bands, spin-polarised): 28 s on 16 vCPUs (AMD EPYC).", "Together these used 26 vCPU-minutes."]}}